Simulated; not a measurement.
{"formula": "Nb4ZnSi", "space_group": "P4/mcc", "property": "relaxed structure and formation energy", "method": {"name": "r²SCAN", "program": "dft", "known_error": "On alloys and other crystals with few anions or none in our tests, it missed measured formation enthalpies by 0.05 eV per atom and volumes by 1.5% on average. Its competing phases and elements may have used any of our builds. Put on one zero, their energies agreed within 0.13 meV per atom in nine of ten, but about one magnetic run in fifty ended in another state."}, "notes": ["A learned potential took the relaxation's first steps, and DFT finished it. No distortion of lower symmetry was looked for, except any that an order of spins or orbitals brings, so the crystal may be unstable against one.", "The hull is built from a list of measured and predicted phases of these elements, in the same method. Most of those were relaxed by a learned potential and then loosely by DFT, which in a few left the potential's cell as it was.", "In our tests the cohesive energies of 22 transition metals missed by 0.4 eV per atom on average, and a compound carries its elements' errors in proportion.", "The states at the Fermi level are averaged over about 0.1 eV.", "The formation energy is relative to bcc Nb, hcp Zn and diamond Si.", "Our list of phases has no other structure of this formula, so none was compared."], "values": {"formation_energy_eV_per_atom": -0.344, "energy_above_hull_meV_per_atom": 48, "cohesive_energy_eV_per_atom": 5.66, "band_gap_eV": 0.0, "states_at_fermi_level_per_eV_per_atom": 0.64, "unenhanced_sommerfeld_coefficient_mJ_per_K2_per_mol_of_atoms": 1.52, "density_g_per_cm3": 7.8, "volume_Å3_per_atom": 16.49, "magnetic_order": "none", "dimensions_of_bonding": 3, "is_polar": false, "nearest_neighbours_Å": {"Si–Si": 2.56, "Zn–Zn": 2.56, "Nb–Si": 2.64}, "neighbours": {"Nb": "2 Si at 2.64 Å, 2 Zn at 2.71 Å and 11 Nb at 2.78 to 3.37 Å", "Zn": "2 Zn at 2.56 Å and 8 Nb at 2.71 Å", "Si": "2 Si at 2.56 Å and 8 Nb at 2.64 Å"}, "lowest_mixture_of_other_formulas": [{"formula": "Nb9Zn4Si", "space_group": "I4/mcm", "share_of_atoms": 0.583, "formation_energy_eV_per_atom": -0.251, "structure_is_by_analogy": true}, {"formula": "Nb5Si3", "space_group": "I4/mcm", "share_of_atoms": 0.333, "formation_energy_eV_per_atom": -0.738, "structure_is_from": "the Materials Project"}, {"formula": "Nb", "share_of_atoms": 0.083}], "energy_above_that_mixture_meV_per_atom": 48}, "structure": {"cell": {"a": 6.222, "c": 5.112}, "sites": [["Nb", "8m", 0.1627, 0.3471, 0], ["Zn", "2a", 0, 0, 0.25], ["Si", "2c", 0.5, 0.5, 0.25]], "relaxed_in": "r²SCAN", "before_relaxation": {"source": "a calculated one, made by putting other elements into a structure from the Materials Project or the Crystallography Open Database and relaxing it with the learned potential PET-OMat", "space_group": "P4/mcc", "cell": {"a": 6.263, "c": 5.167}, "sites": [["Nb", "8m", 0.1646, 0.3511, 0], ["Zn", "2a", 0, 0, 0.25], ["Si", "2c", 0.5, 0.5, 0.25]]}}, "notes_on_the_results": {"notes": ["No lower state came from starting with parallel or opposed spins."]}, "run_times": {"relaxation_and_ground_state": ["The learned potential PET-MAD, first guess at the structure, which DFT may not use (12 atoms): 16 s on 4 vCPUs (Intel Xeon).", "r²SCAN single point, 12 runs: from 8 s to 50 s (both of those: 12 atoms, 160 k-points, spin-polarised, light settings) on 4 vCPUs, summing to 3.8 min.", "r²SCAN relaxation (12 atoms, 180 k-points, 5 steps): 11 s on 4 vCPUs (Intel Xeon 6975P-C).", "r²SCAN single point with band energies (12 atoms, 250 k-points, bands at 115 k-points): 33 s on 4 vCPUs (Intel Xeon Platinum 8175M).", "Together these used 19 vCPU-minutes."]}}